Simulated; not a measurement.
{"formula": "Rb2PbF4", "space_group": "Pbam", "property": "orbital make-up of the electronic states", "method": {"name": "r²SCAN, with Löwdin's projections of the states", "program": "our DFT code", "known_error": "In our tests on 61 crystals, our DFT code and VASP agreed within 0.05 eV on a centre and 1 point on a share nine times in ten, but another choice of orbitals often changes a share by 10 to 60% of itself, and typically moves a centre by 0.1 eV, or by 0.3 for an early metal's d and 0.7 for a metal's p."}, "notes": ["Our DFT code projects the states on free atoms' orbitals, made orthogonal by Löwdin's method, and our own script averages over energy, so counts and shares are approximate.", "A shell's centre is the mean energy of the middle 80% of its filled states, over all its element's atoms, and its marks are the means around their 10% and 90% points. Its count includes its share of the bonds, so a formally empty shell has one too.", "What a shell has below the lowest energy that is counted, as in the 2s bands of N, O and F, is left out, so its count can be short.", "Energies are from the valence-band top, and states are counted down to −12 eV, or −17 for Rb 4p and Pb 6s. A shell may have gaps between its marks, so its centre is a mean and needn't be a level. Weight in a distant band can pull a mark far out, and the centre too.", "The shares of the highest filled and the lowest empty state are means over any states that are degenerate with them. Those within 0.3 eV can differ, since a flatter band nearby can outweigh that state.", "The rest of the states lies in shells that aren't named, such as most elements' outer s, or in no orbital, as between the atoms. Most metals' empty p shells aren't projected on, so their neighbours' counts and shares take in part of that weight.", "These states are calculated without spin–orbit coupling, which would split Pb 6p and Rb 4p.", "The remaining notes are on the crystal's structure and ground state.", "Without spin–orbit coupling, the gap in r²SCAN of a halide of Tl or Pb is typically about 10% too narrow.", "With spin–orbit coupling a gap in r²SCAN is usually too narrow, so it needn't be nearer the real one than the gap without."], "structure": {"cell": {"a": 6.813, "b": 11.238, "c": 3.921}, "sites": [["Rb", "4g", 0.064, 0.3189, 0], ["Pb", "2b", 0, 0, 0.5], ["F", "4g", 0.2162, 0.046, 0], ["F", "4h", 0.1456, 0.8044, 0.5]], "relaxed_in": "r²SCAN", "starting_structure": "a calculated one from the Alexandria database"}, "values": {"filled_shells": {"Rb 4p": {"electrons_per_atom": 6.0, "centre_eV": -8.73, "lower_mark_eV": -9.0, "upper_mark_eV": -8.5}, "Pb 6s": {"electrons_per_atom": 1.9, "centre_eV": -4.87, "lower_mark_eV": -6.5, "upper_mark_eV": -0.2}, "Pb 6p": {"electrons_per_atom": 0.7, "centre_eV": -3.17, "lower_mark_eV": -4.0, "upper_mark_eV": -2.8}, "F 2p": {"electrons_per_atom": 5.7, "centre_eV": -2.39, "lower_mark_eV": -3.5, "upper_mark_eV": -1.6}}, "shares_within_0.3_eV_of_the_valence_band_top_percent": {"F 2p": 67, "Pb 6s": 31, "the rest": 2}, "shares_within_0.3_eV_of_the_conduction_band_bottom_percent": {"Pb 6p": 69, "F 2p": 5, "the rest": 26}, "shares_of_the_highest_filled_state_percent": {"F 2p": 67, "Pb 6s": 32, "the rest": 1}, "shares_of_the_lowest_empty_state_percent": {"Pb 6p": 65, "F 2p": 5, "the rest": 31}}, "ground_state": {"method": "r²SCAN", "program": "our DFT code", "energy_above_hull_meV_per_atom": 20, "magnetic_order": "none"}, "notes_on_the_results": {"notes": ["The highest energy at which Rb 4p holds most of the states is −8.38 eV, and the next band begins 1.75 eV above that."]}, "run_times": {"this_property": ["Our DFT code, r²SCAN single point with density of states (14 atoms, 84 k-points, 560-point k-mesh for the density of states): 46 s on 16 vCPUs (Intel Xeon)."]}}